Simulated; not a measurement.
{"formula": "BaAu2Zn4", "space_group": "Pnma", "property": "Bader charges", "method": {"name": "r²SCAN, with Bader's analysis of the density", "program": "our DFT code", "known_error": "In our tests on over 100 crystals, our DFT code's and VASP's mean charges of an element differed by 0.01 e in the median, and by about 0.3 e at most, in perchlorates, where our DFT code's match a calculation with all the electrons."}, "notes": ["Sites are numbered by element in the order of the structure's list, and are given only where an element's atoms differ by 0.05 e or more.", "A Bader charge is not an oxidation state: in a salt it's usually smaller, and in an alloy it also counts how the atoms share the space.", "Our own script averages the atoms' charges, and gives any maximum of the density on a bond between two like atoms of a non-metal or metalloid to those atoms.", "Electrons between the atoms, as in an electride, count as an atom's unless the density has a maximum there.", "The values leave out spin–orbit coupling."], "structure": {"cell": {"a": 17.29, "b": 4.4, "c": 7.569}, "sites": [["Ba", "4c", 0.1108, 0.25, 0.0097], ["Au", "4c", 0.2385, 0.25, 0.5244], ["Au", "4c", 0.4622, 0.25, 0.8161], ["Zn", "4c", 0.0912, 0.25, 0.4848], ["Zn", "4c", 0.2991, 0.25, 0.2041], ["Zn", "4c", 0.3073, 0.25, 0.8408], ["Zn", "4c", 0.4495, 0.25, 0.1824]], "relaxed_in": "r²SCAN", "starting_structure": "a calculated one from the Alexandria database"}, "values": {"mean_charges_e": {"Ba": 1.3, "Au": -1.08, "Zn": 0.22}, "charges_of_unlike_sites_e": {"Zn1": 0.34, "Zn2": 0.19, "Zn3": 0.32, "Zn4": 0.0}, "mean_basin_volumes_Å3": {"Ba": 26.8, "Au": 26.3, "Zn": 16.1}}, "ground_state": {"method": "r²SCAN", "program": "our DFT code", "energy_above_hull_meV_per_atom": 45, "magnetic_order": "none"}, "run_times": {"this_property": ["Our DFT code, r²SCAN single point with Bader charges (28 atoms, 160 k-points): 72 s on 16 vCPUs (Intel Xeon)."]}}